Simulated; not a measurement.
{"material": "amorphous SiO₂/largely crystalline HfO₂ with an oxide layer of 50% Lu and 50% Mo", "family": "dipole layers between amorphous silica and largely crystalline hafnia", "design": {"dopant": "Lu", "codopant": "Mo", "share": 50}, "added_cations_1e14_per_cm2": {"Lu": 3.63, "Mo": 3.63}, "method": "Learned potentials made this structure. NEP89 quenched the two films, and PET-MAD relaxed them, and then, with every mass set to 25 u, melted the middle of the stack at 5000 K, held it at 3200 K for 4.5 ps, cooled it to 1400 K in 9 ps and then to 100 K, and relaxed it. r²SCAN at 500 eV (PAW, Γ point, dipole correction) then relaxed it for up to 12 steps, towards 0.12 eV/Å. Atoms tagged 0 stayed where the potentials put them, and those tagged 2 moved as one body. The undoped stacks' and crystalline oxides' values were calculated beforehand in the DFT code, with the same PAW files. A threshold shift is the vacuum step of a blank, which is the same stack with a layer of HfO₂, less this stack's.", "check_against_measurements": "This method missed its check: for six elements, differences between mean shifts were 0.32 V off, where 0.25 was allowed and predicting no change gives 0.44. That supports a large change's direction, and not its size. The other quantities are unchecked. No measured shift was compared for Lu. No measured shift was compared for Mo.", "limits": "There is no silicon channel, gate metal or fixed charge, and the layer was put at the interface by hand. The potentials have no explicit long-range electrostatics. PET-MAD's energies favour large dipoles more than r²SCAN's do, so it probably exaggerates differences between layers. The slab's free faces can set its gap. The melt's height is fixed by an assumed volume for each oxide, which the added thickness mostly repeats.", "note": "This is one small glass. Its step scatters from glass to glass by 0.6 to 1.2 V, depending on the layer, so only the mean of many is a prediction. A state's shares are as the DFT code divides it among the atoms, and another division would give other shares.", "zero_of_the_shifts": "The blank only adds HfO₂ to HfO₂, which should shift nothing, yet its vacuum step lies 0.26 ± 0.05 V from that of the stack with no layer, for an unknown cause. So the zero of these shifts is unsure by about that much, and those from the blank were mostly more negative than the measured ones. This layer's mean shift is negative from the blank and positive from the stack with no layer, so the calculation doesn't show which way it moves a threshold.", "threshold_shift_of_all_cells_V": {"mean": -0.122, "standard_error": 0.081, "cells": 127, "mean_from_the_stack_with_no_layer": 0.147}, "r2SCAN": {"vacuum_step_hafnia_less_silica_eV": -0.617, "slab_gap_eV": 1.572, "highest_filled_state_shares": {"O": 0.95, "Si": 0.0, "Hf": 0.05, "Mo": 0.0, "Lu": 0.0}, "lowest_empty_state_shares": {"O": 0.38, "Si": 0.01, "Hf": 0.01, "Mo": 0.59, "Lu": 0.01}, "threshold_shift_V": -1.289, "largest_force_left_eV_per_angstrom": 0.077, "dopants": {"Lu": {"effective_coordination_number": 5.45, "oxygen_bond_angstrom": 2.216, "share_of_its_oxygens_on_Si": 0.13, "share_of_its_oxygens_on_Hf": 0.78}, "Mo": {"effective_coordination_number": 4.56, "oxygen_bond_angstrom": 1.83, "share_of_its_oxygens_on_Si": 0.32, "share_of_its_oxygens_on_Hf": 0.42}}, "Si_O_Si_bridges": 43, "oxygens_on_one_Si": 10, "O_O_bonds": 0}, "structure_from_the_learned_potentials": {"cell_angstrom": [10.5, 10.5, 30.0], "elements": "O O O O O Si O Si O O O O Si O Si O Si O Si O O O O Si O Si Si Si O Si O O O Si O Si Si O Si Si O O Si O O Si O Si O O O O O O O Si Si O O O O Si O O O O O O Si O O Si O Hf O O O O Hf Hf O O Hf O O Hf O O Hf O Hf O O O O O Hf O Hf O O O O O O O Hf O O O Hf Hf Hf O O Hf O Hf Hf O O O Hf Hf Hf O O O O O O Hf Hf Hf O O Hf O O O O O O Hf Mo Mo O O O O O O O O O O Lu Mo O O O Lu O O Lu Mo O O Lu O", "tags": "00010111010101100110000000010110111000000010110111001100010111111011110112222121121122112121222212112222122121122112121222111122211211121111121211111111111111111111111111", "positions_angstrom": [[1.98, 3.914, 7.963], [7.871, 2.614, 8.081], [5.545, 5.747, 6.585], [5.155, 8.019, 10.479], [4.013, 0.08, 6.005], [2.193, 1.194, 12.15], [3.401, 4.595, 10.507], [1.666, 4.018, 13.264], [9.98, 6.447, 5.203], [0.677, 1.983, 15.503], [4.756, 4.007, 8.353], [6.416, 0.973, 11.694], [0.583, 4.335, 8.693], [7.108, 9.612, 9.865], [3.638, 8.247, 11.038], [0.914, 9.46, 8.943], [7.845, 2.907, 6.466], [2.136, 2.79, 12.336], [2.08, 10.43, 9.514], [8.814, 4.104, 5.945], [8.344, 1.584, 5.631], [6.611, 7.559, 8.262], [1.002, 4.284, 5.549], [5.262, 9.753, 6.621], [1.362, 9.98, 6.429], [8.335, 0.04, 6.153], [10.143, 5.045, 6.044], [9.927, 2.72, 14.7], [5.351, 8.254, 5.998], [6.205, 3.379, 13.737], [8.749, 6.252, 14.273], [2.798, 0.661, 8.257], [0.132, 3.722, 13.639], [7.64, 0.123, 11.008], [3.755, 0.75, 12.113], [9.176, 7.733, 5.842], [5.084, 4.227, 6.783], [10.095, 8.07, 7.138], [2.203, 3.553, 6.375], [0.196, 9.522, 7.494], [6.27, 3.27, 6.215], [4.989, 9.603, 8.208], [4.978, 1.696, 11.689], [9.394, 0.018, 7.408], [8.637, 1.183, 10.269], [4.731, 3.924, 9.93], [2.123, 1.965, 6.07], [2.182, 5.546, 10.89], [2.99, 9.488, 15.166], [5.98, 4.645, 10.631], [6.756, 10.362, 6.492], [8.835, 9.25, 5.224], [2.629, 7.066, 10.654], [3.554, 8.546, 12.649], [10.26, 2.956, 8.865], [2.582, 0.539, 6.657], [6.294, 7.138, 6.715], [3.17, 9.521, 10.225], [7.734, 7.048, 6.034], [5.432, 4.548, 14.623], [8.417, 3.787, 10.438], [7.446, 4.722, 11.328], [7.897, 6.227, 11.484], [1.787, 5.392, 12.447], [1.509, 0.874, 10.712], [10.331, 5.324, 7.646], [4.71, 2.33, 10.243], [0.876, 5.149, 10.039], [8.779, 2.587, 9.428], [5.011, 2.872, 12.786], [3.7, 4.014, 5.967], [5.943, 8.702, 9.207], [5.275, 2.389, 21.178], [1.761, 7.404, 23.269], [5.258, 0.721, 24.797], [0.01, 1.034, 22.97], [5.257, 3.528, 24.735], [8.619, 2.436, 21.08], [8.762, 2.154, 23.264], [3.611, 8.438, 20.615], [10.32, 2.054, 18.492], [1.758, 0.721, 24.792], [8.872, 1.327, 19.511], [3.673, 2.13, 19.145], [5.262, 8.781, 24.743], [5.262, 7.405, 23.273], [8.659, 7.181, 16.657], [1.55, 0.461, 13.442], [3.512, 10.07, 24.368], [2.688, 9.749, 19.372], [0.012, 10.072, 24.366], [7.272, 0.126, 20.138], [3.51, 1.036, 22.977], [8.761, 5.969, 24.794], [5.256, 5.968, 24.796], [7.015, 8.813, 22.792], [7.62, 0.256, 14.373], [0.01, 6.288, 22.974], [5.334, 0.952, 19.681], [5.013, 9.89, 20.814], [1.759, 5.968, 24.79], [3.51, 6.288, 22.974], [1.757, 3.528, 24.729], [7.01, 6.289, 22.981], [0.054, 9.744, 15.455], [3.504, 3.558, 22.779], [0.008, 4.817, 24.359], [5.365, 7.438, 21.139], [0.01, 8.808, 22.788], [7.964, 5.206, 20.047], [6.977, 3.674, 20.651], [3.506, 4.818, 24.36], [5.259, 2.154, 23.268], [10.297, 10.382, 20.009], [5.251, 4.656, 20.04], [7.012, 10.071, 24.372], [4.126, 7.638, 18.776], [1.759, 2.153, 23.261], [6.878, 8.77, 20.684], [1.764, 8.779, 24.738], [8.759, 3.53, 24.733], [0.005, 3.559, 22.776], [4.79, 5.709, 18.42], [7.051, 8.503, 16.754], [0.022, 8.534, 20.633], [8.683, 7.8, 21.103], [7.008, 3.562, 22.782], [7.011, 1.039, 22.983], [8.762, 8.78, 24.746], [10.403, 7.232, 19.141], [5.617, 7.483, 13.699], [7.009, 4.819, 24.365], [3.418, 3.538, 20.563], [3.333, 9.111, 17.432], [1.944, 7.851, 17.229], [8.765, 0.722, 24.794], [8.51, 6.536, 18.736], [1.892, 2.313, 21.062], [3.325, 5.412, 16.812], [7.632, 8.478, 18.75], [2.645, 4.175, 14.545], [3.519, 8.812, 22.787], [1.789, 7.696, 21.146], [8.762, 7.407, 23.274], [9.453, 5.64, 15.787], [4.559, 8.812, 14.232], [9.029, 3.767, 15.579], [6.479, 6.508, 17.75], [9.124, 1.49, 14.07], [7.725, 8.783, 14.824], [9.688, 5.216, 17.683], [6.93, 2.302, 18.903], [2.052, 0.329, 17.052], [7.362, 4.013, 12.832], [3.942, 2.329, 15.89], [7.359, 0.146, 16.398], [1.33, 6.029, 17.957], [1.379, 0.25, 15.348], [5.527, 10.226, 13.979], [5.07, 0.146, 17.849], [5.049, 8.431, 16.107], [1.595, 1.179, 19.22], [2.737, 5.018, 19.358], [6.613, 2.159, 14.736], [5.995, 1.823, 16.857], [4.062, 4.078, 15.786], [8.109, 9.765, 12.333], [5.307, 3.982, 17.199], [7.683, 7.627, 12.976], [0.643, 5.876, 15.642]]}, "structure_after_r2SCAN": {"cell_angstrom": [10.5, 10.5, 30.0], "elements": "O O O O O Si O Si O O O O Si O Si O Si O Si O O O O Si O Si Si Si O Si O O O Si O Si Si O Si Si O O Si O O Si O Si O O O O O O O Si Si O O O O Si O O O O O O Si O O Si O Hf O O O O Hf Hf O O Hf O O Hf O O Hf O Hf O O O O O Hf O Hf O O O O O O O Hf O O O Hf Hf Hf O O Hf O Hf Hf O O O Hf Hf Hf O O O O O O Hf Hf Hf O O Hf O O O O O O Hf Mo Mo O O O O O O O O O O Lu Mo O O O Lu O O Lu Mo O O Lu O", "tags": "00010111010101100110000000010110111000000010110111001100010111111011110112222121121122112121222212112222122121122112121222111122211211121111121211111111111111111111111111", "positions_angstrom": [[1.98, 3.914, 7.963], [7.871, 2.614, 8.081], [5.545, 5.747, 6.585], [5.158, 8.02, 10.457], [4.013, 0.08, 6.005], [2.245, 1.221, 12.14], [3.425, 4.613, 10.504], [1.759, 4.045, 13.272], [9.98, 6.447, 5.203], [0.81, 2.027, 15.494], [4.756, 4.007, 8.353], [6.466, 0.986, 11.677], [0.583, 4.335, 8.693], [7.119, 9.619, 9.859], [3.655, 8.251, 11.04], [0.914, 9.46, 8.943], [7.845, 2.907, 6.466], [2.21, 2.816, 12.331], [2.083, 10.433, 9.52], [8.814, 4.104, 5.945], [8.344, 1.584, 5.631], [6.611, 7.559, 8.262], [1.002, 4.284, 5.549], [5.262, 9.753, 6.621], [1.362, 9.98, 6.429], [8.335, 0.04, 6.153], [10.143, 5.045, 6.044], [10.041, 2.748, 14.718], [5.351, 8.254, 5.998], [6.278, 3.422, 13.715], [8.885, 6.242, 14.271], [2.798, 0.661, 8.257], [0.223, 3.762, 13.652], [7.679, 0.135, 10.989], [3.806, 0.767, 12.093], [9.176, 7.733, 5.842], [5.084, 4.227, 6.783], [10.095, 8.07, 7.138], [2.203, 3.553, 6.375], [0.196, 9.522, 7.494], [6.27, 3.27, 6.215], [4.989, 9.603, 8.208], [5.032, 1.715, 11.691], [9.394, 0.018, 7.408], [8.665, 1.192, 10.24], [4.756, 3.948, 9.933], [2.123, 1.965, 6.07], [2.204, 5.561, 10.883], [3.122, 9.584, 15.128], [5.999, 4.697, 10.612], [6.756, 10.362, 6.492], [8.835, 9.25, 5.224], [2.638, 7.082, 10.638], [3.631, 8.532, 12.649], [10.26, 2.956, 8.865], [2.582, 0.539, 6.657], [6.294, 7.138, 6.715], [3.166, 9.525, 10.237], [7.734, 7.048, 6.034], [5.531, 4.607, 14.59], [8.419, 3.814, 10.405], [7.47, 4.767, 11.298], [7.933, 6.27, 11.446], [1.841, 5.418, 12.445], [1.542, 0.903, 10.706], [10.331, 5.324, 7.646], [4.766, 2.359, 10.249], [0.896, 5.149, 10.036], [8.782, 2.601, 9.422], [5.075, 2.887, 12.788], [3.7, 4.014, 5.967], [5.952, 8.708, 9.206], [5.379, 2.491, 21.135], [1.864, 7.525, 23.23], [5.362, 0.842, 24.758], [0.114, 1.155, 22.931], [5.36, 3.649, 24.696], [8.724, 2.53, 21.028], [8.865, 2.274, 23.225], [3.72, 8.538, 20.578], [10.425, 2.124, 18.433], [1.862, 0.842, 24.753], [8.97, 1.419, 19.462], [3.781, 2.244, 19.104], [5.365, 8.902, 24.704], [5.365, 7.526, 23.234], [8.777, 7.211, 16.627], [1.593, 0.486, 13.421], [3.615, 10.19, 24.329], [2.816, 9.852, 19.339], [0.115, 10.192, 24.327], [7.376, 0.221, 20.102], [3.613, 1.156, 22.938], [8.864, 6.089, 24.755], [5.359, 6.088, 24.758], [7.118, 8.934, 22.753], [7.726, 0.299, 14.36], [0.113, 6.408, 22.936], [5.428, 1.044, 19.655], [5.126, 9.989, 20.79], [1.862, 6.088, 24.751], [3.613, 6.409, 22.935], [1.86, 3.649, 24.69], [7.113, 6.41, 22.942], [0.151, 9.788, 15.458], [3.607, 3.678, 22.74], [0.111, 4.938, 24.32], [5.475, 7.541, 21.093], [0.113, 8.929, 22.75], [8.079, 5.298, 20.025], [7.09, 3.765, 20.621], [3.61, 4.939, 24.322], [5.362, 2.274, 23.229], [10.408, 10.492, 19.993], [5.37, 4.751, 19.998], [7.115, 10.192, 24.334], [4.267, 7.746, 18.736], [1.862, 2.274, 23.222], [6.986, 8.873, 20.654], [1.867, 8.9, 24.699], [8.862, 3.65, 24.694], [0.108, 3.68, 22.737], [4.903, 5.794, 18.388], [7.176, 8.526, 16.726], [0.127, 8.648, 20.609], [8.792, 7.9, 21.055], [7.112, 3.683, 22.743], [7.114, 1.159, 22.944], [8.865, 8.901, 24.707], [10.526, 7.364, 19.099], [5.79, 7.568, 13.669], [7.112, 4.939, 24.326], [3.534, 3.641, 20.535], [3.468, 9.206, 17.403], [2.082, 7.945, 17.19], [8.868, 0.843, 24.755], [8.644, 6.629, 18.73], [2.002, 2.426, 21.016], [3.432, 5.489, 16.786], [7.759, 8.58, 18.703], [2.753, 4.211, 14.537], [3.622, 8.932, 22.748], [1.894, 7.815, 21.111], [8.865, 7.528, 23.235], [9.591, 5.655, 15.798], [4.679, 8.841, 14.207], [9.161, 3.778, 15.632], [6.606, 6.586, 17.739], [9.231, 1.536, 14.068], [7.865, 8.833, 14.804], [9.825, 5.286, 17.698], [7.027, 2.397, 18.862], [2.159, 0.402, 17.036], [7.418, 4.053, 12.79], [4.07, 2.397, 15.915], [7.453, 0.203, 16.365], [1.455, 6.137, 17.939], [1.49, 0.282, 15.337], [5.626, 10.271, 13.95], [5.175, 0.236, 17.82], [5.162, 8.467, 16.065], [1.699, 1.27, 19.189], [2.875, 5.15, 19.346], [6.729, 2.218, 14.704], [6.115, 1.906, 16.84], [4.175, 4.145, 15.777], [8.207, 9.812, 12.298], [5.455, 4.092, 17.163], [7.888, 7.659, 12.982], [0.774, 5.93, 15.634]]}, "run_times": ["melt and quench of 2 cells with the learned potential PET-MAD, 64 runs (170 atoms): 2,502 to 6,261 s each on 4 vCPUs (AMD EPYC, Intel Xeon).", "r²SCAN relaxation, 128 runs (170 atoms): 121 to 1,230 s each on 16 vCPUs (AMD EPYC, Intel Xeon).", "HSE06 single point, 4 runs (170 atoms): 420 to 879 s each on 16 vCPUs (AMD EPYC)."]}